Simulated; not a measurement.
{"formula": "K3Bi2NpTe6", "space_group": "C2/m", "property": "electric field gradients and quadrupole couplings", "method": {"name": "r²SCAN+rVV10", "program": "dft", "known_error": "In our tests on 74 crystals, none a known magnet or with a U, 83 quadrupole couplings lay typically 10% from the measured ones, but small ones can be far off, and in four salts with nearly degenerate d orbitals Fe's Mössbauer splittings were mostly 1.6 to 3 times too large."}, "notes": ["The gradients are for atoms at rest. Vzz is the tensor's principal value of largest size. A coupling is the size of eQVzz/h, for the isotope's tabulated quadrupole moment Q (Stone, IAEA, INDC(NDS)-0833, 2021, and for Bi arXiv:2503.19488). A site's number counts its element's sites in the structure's order. The gradients are calculated with harder PAW data than usual, which can change the gradients at elements other than Bi by about a tenth.", "Spin–orbit coupling is left out, which can move the gradients at and beside Bi, Np and Te. In our tests it moved some heavy elements' by next to nothing, and Bi's in Bi₂Se₃ by over half.", "The gradients are those of the magnetic state, whose order, uneven filling of the orbitals or slight distortion can give a site a gradient or an asymmetry that the structure's symmetry forbids. Where it makes a site's atoms differ, the largest is given. An NQR line leaves out the hyperfine field of that order, which would split it.", "The remaining notes are on the crystal's structure and ground state.", "A partly filled 5f shell has several states in r²SCAN, and a calculation can end in one that is up to 0.1 eV per atom above the lowest, with another gap and another ranking of the magnetic orders.", "The ground state's moments on neptunium are the spins alone, without the orbital moments that spin–orbit coupling brings. The real moments on neptunium, and their order, may be quite different, or they may vanish.", "The ground state's band edges weren't searched for again with spin–orbit coupling, so its gap with that may be too wide. The ground state's two gaps alone don't show whether spin–orbit coupling has inverted the bands.", "With moments on an open 5f shell, the gap in r²SCAN+rVV10 was typically one to two thirds of HSE06's in our tests, both without spin–orbit coupling, which may narrow them.", "With spin–orbit coupling a gap in r²SCAN+rVV10 is usually too narrow, unless the bands are inverted, so it needn't be nearer the real one than the gap without.", "r²SCAN+rVV10 can choose the wrong magnetic order, or give one to a crystal that really has none."], "values": {"sites": {"K1": {"Vzz_1e21_V_per_m2": -0.94, "asymmetry": 0.23, "isotope": "39K", "quadrupole_coupling_size_MHz": 1.37, "highest_NQR_line_MHz": 0.691}, "K2": {"Vzz_1e21_V_per_m2": -0.85, "asymmetry": 0.22, "isotope": "39K", "quadrupole_coupling_size_MHz": 1.24, "highest_NQR_line_MHz": 0.625}, "Bi": {"Vzz_1e21_V_per_m2": -4.55, "asymmetry": 0.02, "Vzz_axis": "at 56° to its shortest bond (to Te)", "isotope": "209Bi", "quadrupole_coupling_size_MHz": 46.4, "highest_NQR_line_MHz": 7.74}, "Np": {"Vzz_1e21_V_per_m2": null}, "Te1": {"Vzz_1e21_V_per_m2": -23.4, "asymmetry": 0.07}, "Te2": {"Vzz_1e21_V_per_m2": -23.6, "asymmetry": 0.07}}}, "structure": {"cell": {"a": 7.882, "b": 13.651, "c": 8.569, "beta": 107.86}, "sites": [["K", "2a", 0, 0, 0], ["K", "4g", 0, 0.3331, 0], ["Bi", "4h", 0, 0.1667, 0.5], ["Np", "2d", 0, 0.5, 0.5], ["Te", "4i", 0.2366, 0, 0.7163], ["Te", "8j", 0.2398, 0.3322, 0.716]], "relaxed_in": "r²SCAN+rVV10", "starting_structure": "a calculated one from the Alexandria database"}, "ground_state": {"method": "r²SCAN+rVV10", "program": "dft", "energy_above_hull_meV_per_atom": 5, "magnetic_order": "antiferromagnetic"}, "notes_on_the_results": {"notes": ["In 10²¹ V/m², Vzz comes out as +1.82 (asymmetry 0.10) at Np. That isn't given as a value, since the f shell may be partly filled, and this calculation can't be relied on for which of its orbitals are filled.", "By Löwdin's projections, Bi's p orbital along the axis of Vzz holds 0.84 electrons, and the two across it 0.81 each on average. These counts move charge from anions to cations, so they compare only between sites with like neighbours, and to about 0.03 electron. In our tests an imbalance of under 0.2 electron followed the gradient poorly.", "The remaining notes are on the crystal's structure and ground state.", "The spins lie 7.9 Å or more apart and hardly couple, so they would be paramagnetic at all but the lowest temperatures."]}, "run_times": {"this_property": ["r²SCAN+rVV10 single point with electric field gradients (24 atoms, 64 k-points, spin-polarised, 800 eV cutoff): 9.5 min on 32 vCPUs (Intel Xeon).", "r²SCAN+rVV10 single point (24 atoms, 64 k-points, spin-polarised): 5.2 min on 16 vCPUs (Intel Xeon).", "Together these used 6.5 vCPU-hours."]}}